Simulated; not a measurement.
{"formula": "KSrPtO3", "space_group": "C2/m", "property": "relaxed structure and formation energy", "method": {"name": "r²SCAN", "program": "our DFT code", "known_error": "On oxides and halides in our tests, it missed measured formation enthalpies by 0.07 eV per atom and volumes by 1% on average. Its competing phases and elements may have used any of our builds. Put on one zero, their energies agreed within 0.13 meV per atom in nine of ten, but about one magnetic run in fifty ended in another state."}, "notes": ["The values with spin–orbit coupling rest on a further run, with no atom moved and the spins started along c. All the others leave it out. In our tests on six compounds, our DFT code and VASP differed by 0.01 eV per atom on average in the coupling's effect on the formation energy.", "The hull is built from a list of measured and predicted phases of these elements, in the same method. Most of those were relaxed by a learned potential and then loosely by DFT, which in a few left the potential's cell as it was.", "In our tests the cohesive energies of 22 transition metals missed by 0.4 eV per atom on average, and a compound carries its elements' errors in proportion.", "The states at the Fermi level are averaged over about 0.1 eV.", "A label such as O1 counts that element's sites, in the structure's order.", "The formation energy is relative to bcc K, fcc Sr (ferromagnetic in r²SCAN, unlike the real metal; the moments lower that metal by about 8 meV per Sr atom), fcc Pt and O₂ molecules.", "Our list of phases has no other structure of this formula, so none was compared.", "Without a U, r²SCAN can turn an insulating oxide or halide with moments into a metal.", "The magnetic orders were compared without spin–orbit coupling, which is strong on Pt, and can change which is lowest.", "r²SCAN can give a metal moments that are too large, or that the real one lacks, and can choose the wrong order."], "caution": "Some of these results are doubtful; see the notes after them.", "structure": {"cell": {"a": 13.623, "b": 3.878, "c": 7.603, "beta": 105.79}, "sites": [["K", "4i", 0.1476, 0, 0.0687], ["Sr", "4i", 0.1566, 0, 0.5839], ["Pt", "4i", 0.496, 0, 0.7266], ["O", "4i", 0.0045, 0, 0.2861], ["O", "4i", 0.3429, 0, 0.6441], ["O", "4i", 0.3525, 0, 0.2015]], "relaxed_in": "r²SCAN", "before_relaxation": {"source": "a calculated one from the Alexandria database", "space_group": "C2/m", "cell": {"a": 13.736, "b": 3.935, "c": 7.778, "beta": 105.83}, "sites": [["K", "4i", 0.1467, 0, 0.0683], ["Sr", "4i", 0.1553, 0, 0.5829], ["Pt", "4i", 0.4959, 0, 0.7278], ["O", "4i", 0.0046, 0, 0.3028], ["O", "4i", 0.343, 0, 0.6438], ["O", "4i", 0.3526, 0, 0.2023]]}}, "values": {"formation_energy_eV_per_atom": -1.719, "energy_above_hull_meV_per_atom": 60, "cohesive_energy_eV_per_atom": 4.53, "band_gap_eV": 0.0, "states_at_fermi_level_per_eV_per_atom": 0.45, "unenhanced_sommerfeld_coefficient_mJ_per_K2_per_mol_of_atoms": 1.05, "density_g_per_cm3": 6.36, "volume_Å3_per_atom": 16.1, "magnetic_order": "antiferromagnetic", "kind_of_order_is_decided_in_this_method": false, "net_moment_μB_per_formula_unit": 0.0, "formation_energy_with_spin_orbit_eV_per_atom": -1.734, "band_gap_with_spin_orbit_eV": 0.0, "states_at_fermi_level_with_spin_orbit_per_eV_per_atom": 0.49, "dimensions_of_bonding": 3, "is_polar": false, "nearest_neighbours_Å": {"Pt–O": 1.94, "Sr–O": 2.45, "K–O": 2.7}, "neighbours": {"K": "7 O at 2.70 to 2.92 Å", "Sr": "7 O at 2.45 to 2.64 Å", "Pt": "4 O (2 at 1.94, 1 at 1.99 and 1 at 2.01 Å) [PtO₄ square]", "O1": "2 Pt at 1.94 Å (174° apart), 2 Sr at 2.62 and 2.64 Å and 2 K at 2.88 and 2.92 Å", "O2": "1 Pt at 2.01 Å, 3 Sr (1 at 2.45 and 2 at 2.60 Å) and 2 K at 2.90 Å", "O3": "1 Pt at 1.99 Å, 2 Sr at 2.56 Å and 3 K (1 at 2.70 and 2 at 2.82 Å)"}, "shortest_distances_of_other_pairs_Å": {"Sr–Pt": 3.31, "K–Pt": 3.41, "Pt–Pt": 3.48, "Sr–Sr": 3.69, "K–Sr": 3.72, "K–K": 3.77}, "lowest_mixture_of_other_formulas": [{"formula": "K3Pt2O4", "space_group": "Cmcm", "share_of_atoms": 0.441, "formation_energy_eV_per_atom": -1.209, "structure_is_from": "the Materials Project"}, {"formula": "Sr4PtO6", "space_group": "R-3c", "share_of_atoms": 0.431, "formation_energy_eV_per_atom": -2.488, "structure_is_from": "the Materials Project"}, {"formula": "SrPt2O4", "space_group": "P-1", "share_of_atoms": 0.069, "formation_energy_eV_per_atom": -1.447, "structure_is_by_analogy": true}, {"formula": "K2PtO3", "space_group": "P6_3/mcm", "share_of_atoms": 0.059, "formation_energy_eV_per_atom": -1.233, "structure_is_by_analogy": true}], "energy_above_that_mixture_meV_per_atom": 60}, "notes_on_the_results": {"notes": ["DFT reaches this structure both by itself and after a learned potential has taken the relaxation's first steps. No distortion of lower symmetry was looked for, except any that an order of spins or orbitals brings, so the crystal may be unstable against one.", "Through its 7 O, Sr shares edges with 5 Sr and 4 Pt, and a corner with 1 Pt. Through its 4 O, Pt shares edges with 4 Sr, and corners with 1 Sr and 2 Pt (Pt–O–Pt 174°). That count leaves out K.", "The magnetic order is undecided, since the lowest states are too close to rank with confidence.", "Spin–orbit coupling takes its largest spin moment from 0.38 to 0.23 μB."]}, "run_times": {"relaxation_and_ground_state": ["The learned potential PET-MAD, first guess at the structure, which DFT may not use (12 atoms): 17 s on 4 vCPUs (AMD EPYC).", "Our DFT code, r²SCAN single point, 3 runs (12 atoms): from 8 s (144 k-points, light settings) to 14 s (60 k-points, spin-polarised) on 4 vCPUs (Intel Xeon), summing to 36 s.", "Our DFT code, r²SCAN single point, 17 runs (spin-polarised): from 7 s (12 atoms, 144 k-points, light settings) to 49 s (24 atoms, 300 k-points) on 16 vCPUs, summing to 6.3 min.", "Our DFT code, r²SCAN relaxation, 2 runs (12 atoms, spin-polarised): 23 s (80 k-points, 10 steps) and 26 s (200 k-points, 6 steps) on 16 vCPUs (Intel Xeon).", "Our DFT code, r²SCAN single point with band energies (24 atoms, 300 k-points, bands at 177 k-points, spin-polarised): 1.7 min on 16 vCPUs (Intel Xeon).", "Our DFT code, r²SCAN single point with density of states (24 atoms, 54 k-points, 432-point k-mesh for the density of states, spin-polarised): 70 s on 16 vCPUs (Intel Xeon).", "Our DFT code, r²SCAN+SOC single point with density of states (24 atoms, 54 k-points, 432-point k-mesh for the density of states): 4.1 min on 16 vCPUs (Intel Xeon).", "Together these used 3.8 vCPU-hours."]}}